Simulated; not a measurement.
{"formula": "La4AuZn", "space_group": "Pnma", "property": "Mössbauer parameters", "of": {"nucleus": "197Au"}, "method": {"name": "r²SCAN", "program": "dft", "known_error": "Those of linear gold(I) were 11 to 38% too small, and those of square-planar gold(III) up to 1.9 mm/s off, most of all where the measured one is near zero. These runs use the DFT code's usual PAW data, as the ground state did."}, "notes": ["The hyperfine field rests on the calculated magnetic order, leaves out its orbital and dipolar parts, which can be as large, and isn't given as a value. It has hardly been tested at this nucleus, and may be several times off.", "Spin–orbit coupling is left out, which can move the gradients at and beside Au. In our tests it moved some heavy elements' by next to nothing, and Bi's in Bi₂Se₃ by over half.", "The gradients are those of the magnetic state, whose order, uneven filling of the orbitals or slight distortion can give a site a gradient or an asymmetry that the structure's symmetry forbids.", "The line was fitted to shifts from −1.47 to +2.45 mm/s, so one outside that range may be further off."], "caution": "The crystal's structure or ground state is in some doubt; see the notes after the results.", "structure": {"cell": {"a": 8.252, "b": 4.89, "c": 18.275}, "sites": [["La", "4c", 0.0497, 0.25, 0.0677], ["La", "4c", 0.0351, 0.25, 0.7853], ["La", "4c", 0.1377, 0.25, 0.3405], ["La", "4c", 0.1321, 0.25, 0.5602], ["Au", "4c", 0.2827, 0.25, 0.191], ["Zn", "4c", 0.2453, 0.25, 0.9313]], "relaxed_in": "r²SCAN", "starting_structure": "a calculated one from the Alexandria database"}, "values": {"sites": {"Au": {"isomer_shift_mm_per_s": null, "quadrupole_splitting_mm_per_s": -2.51, "Vzz_1e21_V_per_m2": -23.6, "asymmetry": 0.15, "Vzz_axis": "along b", "contact_hyperfine_field_T": null}}}, "ground_state": {"method": "r²SCAN", "program": "dft", "energy_above_hull_meV_per_atom": 41, "magnetic_order": "ferromagnetic", "kind_of_order_is_decided_in_this_method": false}, "notes_on_the_results": {"notes": ["The parameters are for atoms at rest. Velocities are for the γ ray of 77.3 keV. The splitting has the sign of eQVzz, for the ground level's tabulated quadrupole moment Q of +547 mb (Stone, IAEA, INDC(NDS)-0833, 2021).", "At Au the isomer shift comes out as +7.03 mm/s.", "At Au the calculation gives a contact hyperfine field of +4.5 T, counted as positive along the crystal's net spin moment.", "By Löwdin's projections in the DFT code, Au's d orbitals hold 9.52 electrons, and dxy + dx²−y² − (dxz + dyz)/2 − dz² is −0.03, with z along the axis of Vzz. These counts move charge from anions to cations, so they compare only between sites with like neighbours, and to about 0.03 electron. A positive imbalance makes Vzz more positive, but uneven p orbitals, which aren't counted, often outweigh it.", "The isomer shift is against a source in Pt, from the density at the nucleus by a straight line that is fitted to the measured shifts of 12 sites. It misses those by nearly a fifth of their range, so the shift isn't given as a value.", "The remaining notes are on the crystal's structure and ground state.", "The magnetic order is undecided, since a rougher run with opposed spins, which are slight within the atomic spheres, ended near or below parallel spins and wasn't followed up. DFT often gives a metal weak moments that the real one lacks, so this one's may not be real."]}, "run_times": {"this_property": ["r²SCAN single point with electric field gradients (24 atoms, 264 k-points, spin-polarised): 28 min on 16 vCPUs (Intel Xeon).", "r²SCAN single point with electric field gradients on a coarser k-mesh as a check (24 atoms, 120 k-points, spin-polarised): 5.5 min on 16 vCPUs (Intel Xeon).", "r²SCAN single point (24 atoms, 120 k-points, spin-polarised): 4.2 min on 16 vCPUs (Intel Xeon).", "Together these used 10 vCPU-hours."]}}